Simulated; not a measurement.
{"formula": "CdIn4As4S", "space_group": "R3m", "property": "Seebeck coefficient against doping and temperature", "of": {"carriers": "holes"}, "method": {"name": "Boltzmann equation at a constant relaxation time, on HSE06's bands with spin–orbit coupling, as our own script fitted them to its levels and r²SCAN's", "program": "The DFT code and BoltzTraP2 26.3.1", "known_error": "In our tests on five undoped semimetals at 300 K, it had the wrong sign in two, and missed the measured coefficients by 8 to 79 μV/K, while it gave another, Fe₂VAl, a false gap of about 1 eV. In later tests with the DFT code on ScAs and WSi₂, whose bands overlap by over 1 eV, it had the right signs, and missed their small coefficients by up to 7 μV/K. In our tests on 16 doped crystals with gaps under 1 eV in r²SCAN, it missed 66 measured coefficients by 20 μV/K in the median, and nine in ten by under 70. Our checks add no k-points between the lines that a note describes, so a value can occasionally be off by several times what they show, above all where many bands cross near an edge, as in a supercell."}, "notes": ["The undoped values hang on the gap, and the coefficient above all on the assumption that electrons and holes have the same relaxation time. At 300 K they hold only for a perfect crystal, since a real one's defects can outnumber so few carriers.", "Each mass is that of one parabolic band with as many holes and the same conductivity or Seebeck coefficient. Those are of the holes alone, and count the undoped crystal's own among them.", "While one sign of carrier conducts, the coefficient depends on how the relaxation time changes with energy, and not on its length. The second set of values has scattering in proportion to the density of states, which in doped crystals missed measurements by more, nearly always falling short, and sometimes had the wrong sign.", "Doping only moves the Fermi level in the static crystal's bands, which is crude at 10²¹ per cm³. Phonon drag and polarons are left out, and whether the crystal can be so doped or so heated isn't calculated."], "caution": "Some of these results are doubtful; see the notes after them.", "structure": {"cell": {"a": 4.275, "c": 52.262}, "sites": [["Cd", "3a", 0, 0, 0], ["In", "3a", 0, 0, 0.1996], ["In", "3a", 0, 0, 0.3983], ["In", "3a", 0, 0, 0.6003], ["In", "3a", 0, 0, 0.7988], ["As", "3a", 0, 0, 0.1489], ["As", "3a", 0, 0, 0.5496], ["As", "3a", 0, 0, 0.7481], ["As", "3a", 0, 0, 0.9504], ["S", "3a", 0, 0, 0.3504]], "relaxed_in": "r²SCAN+rVV10", "starting_structure": "a calculated one from the Materials Project"}, "values": {"net_doping_per_cm3": [1e+18, 1e+19, 1e+20, 1e+21], "seebeck_coefficient_microvolt_per_K": {"300 K": [345, 157, 59, 27], "600 K": [370, 260, 125, 57], "900 K": [-104, 300, 182, 86]}, "seebeck_coefficient_with_scattering_by_density_of_states_microvolt_per_K": {"300 K": [298, 110, 7, 0], "600 K": [-220, 171, 45, 6], "900 K": [-253, -141, 76, 18]}, "seebeck_coefficient_by_axis_microvolt_per_K": {"a": {"300 K": [345, 157, 58, 22], "600 K": [391, 260, 124, 48], "900 K": [-44, 309, 179, 77]}, "c": {"300 K": [null, null, null, 98], "600 K": [-312, null, 227, 148], "900 K": [-326, 2, 344, 169]}}, "conductivity_over_relaxation_time_1e18_per_ohm_m_s": {"300 K": [0.097, 0.83, 3.7, 28], "600 K": [0.064, 0.55, 3.7, 28], "900 K": [0.22, 0.45, 3.5, 27]}, "conductivity_over_relaxation_time_by_axis_1e18_per_ohm_m_s": {"a": {"300 K": [0.14, 1.2, 5.5, 39], "600 K": [0.093, 0.81, 5.4, 38], "900 K": [0.26, 0.66, 5.1, 37]}, "c": {"300 K": [null, null, null, 6.1], "600 K": [0.0057, null, 0.15, 7.1], "900 K": [0.14, 0.039, 0.23, 7.8]}}, "undoped_seebeck_coefficient_microvolt_per_K": {"300 K": -461, "600 K": -275, "900 K": -205}, "undoped_seebeck_coefficient_with_scattering_by_density_of_states_microvolt_per_K": {"300 K": -643, "600 K": -318, "900 K": -212}, "undoped_seebeck_coefficient_by_axis_microvolt_per_K": {"a": {"300 K": -384, "600 K": -236, "900 K": -174}, "c": {"300 K": -704, "600 K": -391, "900 K": -291}}, "undoped_conductivity_over_relaxation_time_1e18_per_ohm_m_s": {"300 K": 0.0005, "600 K": 0.054, "900 K": 0.32}, "undoped_conductivity_over_relaxation_time_by_axis_1e18_per_ohm_m_s": {"a": {"300 K": 0.00057, "600 K": 0.061, "900 K": 0.35}, "c": {"300 K": 0.00036, "600 K": 0.041, "900 K": 0.25}}, "undoped_carriers_of_each_sign_per_cm3": {"300 K": 750000000000000.0, "600 K": 1e+17, "900 K": 7.4e+17}, "fermi_level_below_the_valence_band_top_eV": {"300 K": [-0.05, 0.02, 0.15, 0.49], "600 K": [-0.16, -0.04, 0.13, 0.48], "900 K": [-0.28, -0.12, 0.09, 0.46]}, "conductivity_mass_in_electron_masses": {"300 K": [0.29, 0.34, 0.76, 1.0], "600 K": [0.48, 0.52, 0.77, 1.0], "900 K": [0.64, 0.66, 0.8, 1.0]}, "seebeck_mass_in_electron_masses": {"300 K": [0.31, 0.3, 0.43, 0.91], "600 K": [0.36, 0.37, 0.51, 0.96], "900 K": [0.47, 0.48, 0.59, 1.0]}, "highest_power_factor_over_relaxation_time_1e10_W_per_m_K2_s": {"300 K": 2.5, "600 K": 8.9, "900 K": 20}, "doping_at_that_power_factor_per_cm3": {"300 K": 3e+20, "600 K": 1e+21, "900 K": 1e+21}, "seebeck_coefficient_at_that_power_factor_microvolt_per_K": {"300 K": 48, "600 K": 57, "900 K": 86}, "with_a_coefficient_of_at_least_100_microvolt_per_K": {"highest_power_factor_over_relaxation_time_1e10_W_per_m_K2_s": {"300 K": 2.1, "600 K": 7.5, "900 K": 18}, "doping_at_that_power_factor_per_cm3": {"300 K": 8e+18, "600 K": 2e+20, "900 K": 6e+20}, "seebeck_coefficient_at_that_power_factor_microvolt_per_K": {"300 K": 178, "600 K": 101, "900 K": 101}}, "gap_of_these_bands_eV": 0.39}, "ground_state": {"method": "r²SCAN+rVV10", "program": "dft", "energy_above_hull_meV_per_atom": 13, "magnetic_order": "none"}, "notes_on_the_results": {"notes": ["The bands are r²SCAN's, corrected by a fit to HSE06's own levels at 34 k-points. Near the edges the fit misses a point that is left out of it by about 5 meV, on average.", "The bands have a gap of 0.39 eV, against a gap of 0.09 eV in r²SCAN with spin–orbit coupling. HSE06 was made self-consistent on a thin k-mesh, which can widen a narrow gap by about 0.05 eV.", "The sums count the calculated bands' states within 1.2 eV of the band edges, with BoltzTraP2's limit on the Fermi function's argument (fd._FD_XMAX) set to 60. For the second set, our script finds the mean squared velocity at each energy in bins of 0.005 meV, on up to eight randomly shifted k-meshes.", "BoltzTraP2 interpolated the bands from 403 k-points that symmetry leaves distinct, and misses further points near the edges by about 1 meV. The crystal's lattice planes lie up to 17.4 Å apart, so each k-point near a band edge was put on a line of 16 across the zone, at right angles to those planes. As a check, the sums were repeated with lines of half as many, and with a Fourier series that is smoother from one line to the next, each time with other random shifts. That changes the given tables of Seebeck coefficients and conductivities by 5% or less, with a coefficient's size taken as at least 86 μV/K and at most 500. The values along an axis are null wherever it conducts under 2% as well as the best, since the fit's errors of a few meV can exceed the bands' own dispersion along it.", "The undoped crystal's own electrons and holes change the coefficient by 10 μV/K or more up to 10¹⁸ per cm³ at 600 K and up to 10¹⁹ at 900 K, and the second set's often at heavier doping and lower temperature too. Those values, of which some even have their sign reversed, hang on the gap, and on giving electrons and holes the same relaxation time.", "The values without an axis are for grains of all orientations side by side. It can conduct under 5% as well along c as it does at best, so the coefficient there is of little use, and a few carriers of the other sign can set it.", "The highest power factor is sought among the dopings of 10¹⁷ to 10²¹ per cm³ that give the coefficient the carriers' own sign, and leave the Fermi level within 0.5 eV of the gap. At 600 and 900 K it is still rising at one of those limits. At 300, 600 and 900 K its coefficient is under 100 μV/K in size, so the carriers' own conduction of heat would leave a poor thermoelectric.", "The remaining notes are on the crystal's structure and ground state.", "In r²SCAN+rVV10, a gap as narrow as this crystal's is often half the real one, or less."]}, "run_times": {"this_property": ["r²SCAN single point, 2 runs (10 atoms): 8 s (49 k-points) and 16 s (169 k-points) on 4 vCPUs (AMD EPYC).", "r²SCAN single point with band energies, 3 runs (10 atoms, 100 k-points): from 12 s (bands at 8 k-points) to 32 s (bands at 55 k-points) on 4 vCPUs (AMD EPYC), summing to 56 s.", "r²SCAN+SOC single point with band energies, 10 runs (10 atoms, 100 k-points): from 16 s (bands at 6 k-points) to 2.0 min (bands at 85 k-points) on 16 vCPUs, summing to 8.5 min.", "Gaussian-process model of a hybrid's correction to the bands, 3 runs: 2 s each on 4 vCPUs (AMD EPYC), summing to 6 s.", "HSE06+SOC single point with band energies, 2 runs (10 atoms, 16 k-points, light settings): 4.2 min (bands at 12 k-points) and 6.8 min (bands at 18 k-points) on 16 vCPUs (AMD EPYC).", "BoltzTraP2, band interpolation and Boltzmann transport, 3 runs (10 atoms, 22 bands): from 29 s to 36 s (both of those: 403 irreducible k-points) on 4 vCPUs (AMD EPYC), summing to 1.7 min.", "Together these used 5.4 vCPU-hours."]}}